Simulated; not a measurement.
{"formula": "Sr2MnCrO6", "space_group": "Fm-3m", "property": "Bader charges", "method": {"name": "r²SCAN+U (U = 1.7 eV on Mn and 1 eV on Cr), with Bader's analysis of the density", "program": "our DFT code", "known_error": "In our tests on over 100 crystals, our DFT code's and VASP's mean charges of an element differed by 0.01 e in the median, and by about 0.3 e at most, in perchlorates, where our DFT code's match a calculation with all the electrons."}, "notes": ["A Bader charge is not an oxidation state: in a salt it's usually smaller, and in an alloy it also counts how the atoms share the space.", "Our own script averages the atoms' charges, and gives any maximum of the density on a bond between two like atoms of a non-metal or metalloid to those atoms.", "Electrons between the atoms, as in an electride, count as an atom's unless the density has a maximum there.", "The remaining notes are on the crystal's structure and ground state.", "r²SCAN+U can choose the wrong magnetic order, or give one to a crystal that really has none."], "caution": "The crystal's structure or ground state is in some doubt; see the notes after the results.", "values": {"mean_charges_e": {"Sr": 1.62, "Mn": 2.02, "Cr": 2.05, "O": -1.22}, "mean_basin_volumes_Å3": {"Sr": 14.7, "Mn": 6.5, "Cr": 6.7, "O": 11.3}}, "structure": {"cell": {"a": 7.617}, "sites": [["Sr", "8c", 0.25, 0.25, 0.25], ["Mn", "4a", 0, 0, 0], ["Cr", "4b", 0.5, 0.5, 0.5], ["O", "24e", 0.2487, 0, 0]], "relaxed_in": "r²SCAN+U (U = 1.7 eV on Mn and 1 eV on Cr)", "starting_structure": "a calculated one from the Alexandria database"}, "ground_state": {"method": "r²SCAN+U", "program": "our DFT code", "energy_above_hull_meV_per_atom": 37, "magnetic_order": "ferrimagnetic"}, "notes_on_the_results": {"notes": ["The remaining notes are on the crystal's structure and ground state.", "The crystal's relaxation began in space group C2/m with 10 atoms in the primitive cell, and ended within 0.03 Å of the higher symmetry of space group Fm-3m.", "The crystal comes out as a metal with its U, which suits insulators: a U favours moments, and an order of charges or orbitals that would open a gap can be missed."]}, "run_times": {"this_property": ["Our DFT code, r²SCAN+U single point with Bader charges (10 atoms, 9×9×9 k-mesh, spin-polarised): 2.1 min on 16 vCPUs (Intel Xeon)."]}}